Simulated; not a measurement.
{"formula": "Rb2FeF5", "space_group": "P4/mmm", "property": "effective masses", "method": {"name": "r²SCAN+U without spin–orbit coupling or phonons, as the bare bands' conductivity masses, averaged over each edge's carriers at 300 K", "program": "The DFT code and BoltzTraP2 26.3.1"}, "notes": ["A carrier's mass is the harmonic mean over directions.", "The distance to the next band is the least at one k-point, among the states within 0.1 eV of the edge.", "The moments are held in their order, which a real crystal may have lost at 300 K. Another order, even of nearly the same energy, can halve or double a heavy mass.", "Values are capped at 50 mₑ. A heavier mass is only rough, and the interpolation's noise can make it far too light.", "These masses can depend strongly on the U, and with the same U two codes differed by a quarter in one of our tests. Real carriers in such a crystal may hop as small polarons, which are left out.", "The remaining notes are on the crystal's structure and ground state.", "In our tests on five chlorides and bromides, the gap in r²SCAN with a U was up to 1.5 eV too narrow. We have tested no fluoride, whose gap may be several eV too narrow.", "r²SCAN+U can choose the wrong magnetic order, or give one to a crystal that really has none."], "caution": "Some of these results are doubtful; see the notes after them.", "values": {"electron_mass_mₑ": "over 50", "electron_masses_by_direction_mₑ": {"in the ab plane": "over 50", "along c": "over 50"}, "electron_density_of_states_mass_mₑ": "over 50", "distance_to_the_next_conduction_band_of_its_spin_eV": 0.0, "hole_mass_mₑ": "over 50", "hole_masses_by_direction_mₑ": {"in the ab plane": "over 50", "along c": "over 50"}, "hole_density_of_states_mass_mₑ": 30, "effective_density_of_valence_states_at_300_K_per_cm3": 4.2e+21, "distance_to_the_next_valence_band_of_its_spin_eV": 0.93}, "structure": {"cell": {"a": 6.218, "c": 3.957}, "sites": [["Rb", "2e", 0, 0.5, 0.5], ["Fe", "1a", 0, 0, 0], ["F", "1b", 0, 0, 0.5], ["F", "4j", 0.2179, 0.2179, 0]], "relaxed_in": "r²SCAN+U (U = 2.5 eV on Fe)", "starting_structure": "a calculated one from the Alexandria database"}, "ground_state": {"method": "r²SCAN+U", "program": "dft", "energy_above_hull_meV_per_atom": 18, "magnetic_order": "antiferromagnetic"}, "notes_on_the_results": {"notes": ["Electrons: 2800 mₑ in the ab plane and 200 along c, with a harmonic mean of 530. Their density-of-states mass, with all bands and valleys, is 55 mₑ. Two bands of one spin meet at the edge, to within 5 meV.", "Holes: 130 mₑ in the ab plane and 1100 along c, with a harmonic mean of 180. Their density-of-states mass, with all bands and valleys, is 30.3 mₑ. At the edge's own wavevector, the next band of its spin lies 1.12 eV lower. Among the states within 0.1 eV of the edge, that vertical distance falls to about 0.93 eV.", "The magnetic cell is twice as large as the crystal's primitive cell. That folds the bands, so the next band can be the same one, brought from another wavevector.", "The remaining notes are on the crystal's structure and ground state.", "The crystal lies 18 meV per atom above another structure of this formula, a measured one (COD 7222978) in space group Pnma."], "on_the_method": {"known_error": "We have no test on magnets or on bands as narrow as its electrons' and holes', whose masses depend strongly on the functional and the U, and whose real carriers often hop as small polarons."}}, "run_times": {"this_property": ["r²SCAN+U single point with band energies, 4 runs (16 atoms, 5×5×5 k-mesh, spin-polarised): from 9 s (bands at 36 k-points) to 51 s (bands at 320 k-points) on 16 vCPUs (Intel Xeon), summing to 1.9 min.", "r²SCAN+U single point with band energies (16 atoms, 5×5×5 k-mesh, bands at 1 k-point, spin-polarised): 17 s on 4 vCPUs (Intel Xeon).", "BoltzTraP2, band interpolation and Boltzmann transport (16 atoms, 8 bands, 27 irreducible k-points): 5 s on 4 vCPUs (AMD EPYC).", "Together these used 33 vCPU-minutes."]}}